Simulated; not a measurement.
{"formula": "K3IO5", "space_group": "P4/nmm", "property": "refractive index and optical absorption", "method": {"name": "r²SCAN by independent particles, moved to HSE06's gap, without excitons, local fields, phonons or spin–orbit coupling", "program": "dft", "known_error": "In our tests on 54 crystals with direct gaps over 1.2 eV, it missed the refractive index measured below the gap by 3% on average, while Abbe numbers were about a quarter too high, and absorption near the edge was often only half the measured."}, "notes": ["If p, d or f levels of I form a band edge, spin–orbit coupling mixes them, which can brighten a weak or forbidden transition, though not one that parity forbids, and can shrink the spread between polarisations.", "The onsets share the error of HSE06's gap. In our tests on 150 semiconductors to which it gave 1 to 4 eV, HSE06 missed the measured gap by 0.3 eV on average, and was up to about 1 eV too narrow in ionic ones.", "The remaining notes are on the crystal's structure and ground state.", "The gap in r²SCAN is typically 20 to 30% too narrow, by our tests."], "values": {"refractive_index_at_long_wavelengths": 1.67, "electronic_permittivity": 2.77, "refractive_index_at_589_nm": 1.69, "refractive_index_at_589_nm_by_polarisation": {"across c": 1.72, "along c": 1.62}, "birefringence_at_long_wavelengths": 0.087, "birefringence_at_589_nm": 0.099, "abbe_number": 36, "onset_of_direct_absorption_at_1_per_μm_eV": 4.4, "onset_above_band_gap_eV": 1.14, "onset_of_direct_absorption_at_10_per_μm_eV": 4.96, "direct_absorption_at_589_nm_per_μm": 0, "efficiency_of_an_ideal_solar_cell_0.5_μm_thick_by_direct_absorption_percent": 0.0}, "structure": {"origin_choice": 2, "cell": {"a": 6.233, "c": 8.121}, "sites": [["K", "2a", 0.75, 0.25, 0], ["K", "2b", 0.75, 0.25, 0.5], ["K", "2c", 0.25, 0.25, 0.2101], ["I", "2c", 0.25, 0.25, 0.7413], ["O", "2c", 0.25, 0.25, 0.5196], ["O", "8j", 0.0444, 0.0444, 0.7874]], "relaxed_in": "r²SCAN", "starting_structure": "a calculated one from the Materials Project"}, "ground_state": {"method": "r²SCAN", "program": "dft", "energy_above_hull_meV_per_atom": 18, "magnetic_order": "none"}, "notes_on_the_results": {"notes": ["Every transition is moved up by 1.22 eV, which makes the least direct gap 3.26 eV, as in HSE06. That is also its band gap.", "The transition across r²SCAN's least direct gap, at Γ, is forbidden or nearly so: its Kane energy 2|p|²/m is under 0.01 eV. The first transition at that point whose mean Kane energy is 1 eV or more lies 2.04 eV higher.", "Direct absorption that is under 1 per μm, but can still matter in a thick piece, begins at the least direct gap of 3.26 eV.", "Some polarisation reaches 1 per μm at 4.39 eV, and at 5.08 eV all of them do, a spread of 0.69 eV. By axis, it is first reached at 4.39 eV across c and 5.08 eV along c.", "Up to 10 eV, the mean ε₂, smoothed by 0.1 eV, has 5 peaks, of which the lowest in energy and the most prominent are 1.6 at 5.2 eV, 1.5 at 6.6 eV, 1.7 at 8.0 eV and 5.0 at 9.7 eV.", "The remaining notes are on the crystal's structure and ground state.", "The crystal's relaxation began in space group P4/ncc with 36 atoms in the primitive cell, and ended within 0.03 Å of the higher symmetry of space group P4/nmm.", "The crystal lies 18 meV per atom above another structure of this formula, one built by analogy in space group P3_121."]}, "run_times": {"this_property": ["HSE06 single point (18 atoms, 32 k-points): 18 s on 16 vCPUs (AMD EPYC).", "r²SCAN single point with independent-particle optics (18 atoms, 64 k-points, 138 bands, k·p interpolation between the k-points): 8.2 min on 4 vCPUs (AMD EPYC).", "r²SCAN single point with independent-particle optics (18 atoms, 64 k-points, 1 k-point for the optics, 28 empty bands): 21 s on 4 vCPUs (AMD EPYC).", "Together these used 39 vCPU-minutes."]}}